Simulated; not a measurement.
{"formula": "La3Fe2Si2N3", "space_group": "I4/mmm", "property": "band gap", "method": {"name": "HSE06, without phonons or spin–orbit coupling", "program": "dft", "known_error": "In our tests HSE06 left no gap in two magnets that are measured to have one of about 1 eV or more."}, "notes": ["The calculation keeps the crystal's symmetry, so it could miss a gap that needs orbitals or charges to order, or atoms to pair.", "The remaining notes are on the crystal's structure and ground state.", "r²SCAN can give a metal moments that are too large, or that the real one lacks, and can choose the wrong order."], "caution": "The crystal's structure or ground state is in some doubt; see the notes after the results.", "structure": {"cell": {"a": 3.786, "c": 22.622}, "sites": [["La", "2a", 0, 0, 0], ["La", "4e", 0, 0, 0.383], ["Fe", "4d", 0, 0.5, 0.25], ["Si", "4e", 0, 0, 0.1885], ["N", "2b", 0, 0, 0.5], ["N", "4e", 0, 0, 0.1104]], "relaxed_in": "r²SCAN", "starting_structure": "a calculated one from the Open Quantum Materials Database"}, "values": {"band_gap_eV": 0.0}, "ground_state": {"method": "r²SCAN", "program": "dft", "energy_above_hull_meV_per_atom": 0, "band_gap_eV": 0.0, "magnetic_order": "ferromagnetic", "kind_of_order_is_decided_in_this_method": false}, "notes_on_the_results": {"notes": ["Neither spin has a gap at the Fermi level in HSE06.", "The remaining notes are on the crystal's structure and ground state.", "The magnetic order is undecided, since the lowest states are too close to rank with confidence."]}, "run_times": {"this_property": ["HSE06 single point with band energies, 2 runs (10 atoms, 147 k-points, bands at 8 k-points, spin-polarised): 9.6 to 11 min each on 16 vCPUs (AMD EPYC).", "PBEsol+U single point, 4 runs (10 atoms, 25 k-points, spin-polarised): 7 to 13 s each on 4 vCPUs (AMD EPYC), summing to 37 s.", "PBEsol+U search for the lowest filling of the orbitals (10 atoms, 25 k-points, spin-polarised, light settings): 14 s on 4 vCPUs (AMD EPYC).", "Together these used 5.7 vCPU-hours."]}}